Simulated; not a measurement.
{"formula": "SnS", "space_group": "Cmcm", "property": "refractive index and optical absorption", "method": {"name": "r²SCAN+rVV10 by independent particles, moved to HSE06's gap, without excitons, local fields, phonons or spin–orbit coupling", "program": "dft", "known_error": "In our tests on 54 crystals with direct gaps over 1.2 eV, it missed the refractive index measured below the gap by 3% on average, while Abbe numbers were about a quarter too high, and absorption near the edge was often only half the measured."}, "notes": ["Local fields would lower the index and the absorption most for light polarised perpendicular to its layers. In our tests on four layered semiconductors, that index less the one within the layers was 0.2 to 0.6 too high, so a large birefringence may be half the real one, and a small one many times too small or of the wrong sign.", "The onsets share the error of HSE06's gap. In our tests on 150 semiconductors to which it gave 1 to 4 eV, HSE06 missed the measured gap by 0.3 eV on average, and was up to about 1 eV too narrow in ionic ones.", "Coordinates of k are in the reciprocal axes of the conventional cell."], "caution": "Some of these results are doubtful; see the notes after them.", "values": {"refractive_index_at_long_wavelengths": 2.76, "electronic_permittivity": 7.64, "refractive_index_at_589_nm": 3.17, "refractive_index_at_589_nm_by_polarisation": {"along a": 2.85, "along b": 2.92, "along c": 3.68}, "birefringence_at_long_wavelengths": 0.567, "birefringence_at_589_nm": 0.832, "abbe_number": null, "onset_of_direct_absorption_at_1_per_μm_eV": 2.13, "onset_above_band_gap_eV": 0.83, "onset_of_direct_absorption_at_10_per_μm_eV": 2.77, "direct_absorption_at_589_nm_per_μm": 0.77, "efficiency_of_an_ideal_solar_cell_0.5_μm_thick_by_direct_absorption_percent": 11.1}, "measured": ["Measured on SnS (Pnma): electronic permittivity 14 (single crystal, along c, 300 K, oscillator fit to polarised far-infrared reflectivity).", "Measured on SnS (orthorhombic): refractive index 3.6 (single crystal, infrared, extrapolated to zero wavelength, excluding lattice and free-carrier parts, infrared reflection)."], "structure": {"cell": {"a": 3.718, "b": 11.406, "c": 5.657}, "sites": [["Sn", "4c", 0, 0.1469, 0.25], ["S", "4c", 0, 0.8035, 0.25]], "relaxed_in": "r²SCAN+rVV10", "starting_structure": "a calculated one from the Materials Project"}, "ground_state": {"method": "r²SCAN+rVV10", "program": "dft", "energy_above_hull_meV_per_atom": 111, "magnetic_order": "none"}, "notes_on_the_results": {"notes": ["Every transition is moved up by 0.39 eV, which makes the least direct gap 1.70 eV, as in HSE06. The band gap in HSE06 is 1.30 eV, and without phonons nothing is absorbed between the two.", "The transition across r²SCAN+rVV10's least direct gap, at the zone-boundary point k = (0, 1, 0), is forbidden or nearly so: its Kane energy 2|p|²/m is under 0.01 eV. The first transition at that point whose mean Kane energy is 1 eV or more lies 1.49 eV higher.", "Direct absorption that is under 1 per μm, but can still matter in a thick piece, begins at the least direct gap of 1.70 eV.", "Some polarisation reaches 1 per μm at 2.04 eV, and at 2.79 eV all of them do, a spread of 0.74 eV. By axis, it is first reached at 2.79 eV along a, 2.04 eV along b and 2.48 eV along c.", "Up to 9 eV, the mean ε₂, smoothed, has peaks of 9.9 at 3.3 eV, 13 at 4.3 eV and 9.6 at 5.7 eV.", "Light of 589 nm lies above the direct gap, so the index there is the real part of a complex one, which we haven't tested and which can change fast with the wavelength. The mean index rises by 0.4393 from 656 to 486 nm, for an Abbe number of 5.0, which doesn't count, since the crystal absorbs at or near those wavelengths.", "Sunlight (AM1.5G) offers 35.7 mA/cm² above the band gap of 1.30 eV, of which a film 500 nm thick on a mirror, with no reflection at its front, absorbs 12.3. With only the radiative loss of a perfect absorber with that gap, a film's efficiency would be 11.1%. That counts only direct absorption. With so indirect a gap a real film also absorbs with a phonon's help, as silicon does, and could be far more efficient.", "The remaining notes are on the crystal's structure and ground state.", "The crystal lies 111 meV per atom above another structure of this formula, a measured one (COD 8104281) in space group Pnma.", "At its size, the gap in r²SCAN+rVV10 is typically 20 to 40% too narrow, by our tests, and can be under half the real one."]}, "run_times": {"this_property": ["HSE06 single point with band energies (4 atoms, 144 k-points, bands at 3 k-points): 20 s on 16 vCPUs (AMD EPYC).", "r²SCAN+rVV10 single point with independent-particle optics, 2 runs (4 atoms, 320 k-points): 10 s (1 k-point for the optics, 8 empty bands) and 97 s (22 empty bands) on 4 vCPUs (AMD EPYC).", "Together these used 12 vCPU-minutes."]}}